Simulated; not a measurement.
{"material": "amorphous In₇₂Ga₂₈ oxide", "family": "amorphous oxide semiconductors", "design": {"base": "In", "second": "Ga", "second_percent": 28, "third": null, "third_percent": 0, "fourth": null, "fourth_percent": 0}, "nominal_atomic_percent": {"Ga": 11.2, "In": 28.8, "O": 60.0}, "method": "One cell of this glass, which learned potentials quenched from the melt and DFT then relaxed. One cell's values scatter about the glass's. Springs kept the hot anions from pairing. So fast a quench leaves more disorder than a real glass has, and the composition may really crystallise or unmix. VASP then calculated the cells in r²SCAN+rVV10 at one k-point, without spin. A cell counts as relaxed if no force is over 0.15 eV/Å. A learned potential proposes how the ions follow a strain or a field, and directions in which it slides are pinned. That can leave one cell's modulus a fifth too high. The moduli are Voigt's averages, an upper bound. Neighbours are counted within 1.32 times the cation's usual distance to its three nearest anions, and their means are over the cations. The mean bond length averages each kind of bond's median. The formation energy is from the elements' crystals and molecules, whose runs had their own cutoff and k-meshes, with no correction. The electrons' responses are plain r²SCAN's. ε∞ is from our DFT code, by perturbation theory on a 3×3×3 mesh, with the cells as VASP had relaxed them. The ions' part of κ is VASP's, with Born charges from a finite field at one k-point. The spectrum is VASP's, of independent electrons on a 3×3×3 mesh, with the empty bands raised by HSE06's shift. Tauc's line is fitted where α is 30,000 to 200,000 per cm, and no gap is given where it ends well below the cells' lowest transitions. The index is at 633 nm, from our DFT code's ε∞, with that spectrum's dispersion.", "check_against_measurements": {"summary": "Against measurements on dense films and bulk glasses of oxides and oxynitrides, this method's mean error, and its root-mean-square error in a change, were: density 1% low and 5% (45 cases); Young's modulus 18% low and 21% (29 cases); index 1% high and 3% (34 cases); dielectric constant κ 3% low and 37% (76 cases); Tauc gap 13% low and 23% (31 cases, and 1 with no value). Over amorphous materials of all sorts, they were 1% high and 2% for 50 bond lengths, and 1% high and 13% for 53 coordination numbers. No formation energy or thermal conductivity was compared. Those cases had ε∞ from VASP's finite field at one k-point, so the index and κ with our DFT code's ε∞ haven't been compared with measurements.", "properties": {"density": {"bar": "met", "least_change_taken_as_resolved": "12%"}, "Young's modulus": {"bar": "missed, with an error in a change of 21% (23% among films), against a bar of 11% and 64% for predicting no change", "least_change_taken_as_resolved": "26%"}, "refractive index": {"bar": "missed, with an error in a change of 4.1% among films, against a bar of 3.5% and 19% for predicting no change", "least_change_taken_as_resolved": "7%"}, "dielectric constant κ": {"bar": "missed, with an error in a change of 37% (45% among films), against a bar of 15% and 90% for predicting no change", "least_change_taken_as_resolved": "57%"}, "mean bond length": {"bar": "missed, with an error in a change of 2.7% among films, against a bar of 2% and 22% for predicting no change", "least_change_taken_as_resolved": "4%"}, "mean coordination number": {"bar": "missed, with an error in a change of 13% (15% among films), against a bar of 10% and 69% for predicting no change", "least_change_taken_as_resolved": "17%"}}}, "atoms_in_the_cell": {"Ga": 11, "In": 29, "O": 60}, "density_g_per_cm3": 6.493, "youngs_modulus_gpa": 99.996, "mean_coordination": 5.325, "mean_bond_length_angstrom": 2.095, "formation_energy_ev_per_atom": -1.822, "static_dielectric_constant": 15.747, "refractive_index": 2.141, "bulk_modulus_gpa": 87.673, "shear_modulus_gpa": 38.169, "electronic_dielectric_constant": 4.321, "hse06_gap_between_levels_at_gamma_ev": 2.416, "failures": [], "structure_from_the_learned_potential": {"cubic_cell_side_angstrom": 10.93, "positions_angstrom": {"Ga": [[3.947, 0.722, 6.758], [0.42, 3.974, 8.28], [8.593, 2.182, 7.757], [3.671, 9.051, 4.436], [9.465, 7.562, 5.027], [2.659, 7.499, 0.977], [8.206, 0.447, 0.938], [8.85, 8.509, 10.346], [0.642, 9.86, 4.735], [7.39, 2.956, 2.656], [0.295, 6.133, 10.833]], "In": [[5.403, 10.082, 1.22], [5.943, 4.463, 8.721], [5.508, 8.827, 8.988], [8.848, 5.975, 8.15], [10.905, 8.269, 2.199], [3.819, 4.543, 0.422], [2.595, 9.774, 9.749], [6.532, 3.396, 5.519], [5.73, 1.23, 9.294], [5.682, 0.277, 3.931], [10.617, 0.508, 9.986], [2.953, 6.461, 8.462], [6.212, 6.572, 0.263], [7.705, 9.49, 6.795], [1.471, 6.215, 5.142], [8.667, 3.67, 10.507], [0.197, 8.512, 7.582], [8.719, 5.562, 2.167], [1.388, 2.715, 4.624], [1.096, 4.08, 1.96], [7.176, 8.335, 3.203], [2.238, 0.275, 2.064], [2.582, 2.297, 9.764], [6.054, 6.512, 6.15], [4.104, 5.591, 3.472], [9.098, 0.527, 4.168], [3.457, 3.737, 6.72], [9.632, 4.157, 5.317], [0.516, 0.955, 7.03]], "O": [[0.295, 4.591, 3.915], [2.27, 10.08, 3.861], [7.207, 4.901, 7.012], [5.151, 9.069, 3.288], [5.659, 5.127, 4.685], [9.368, 10.091, 0.194], [4.532, 5.471, 7.339], [4.581, 3.028, 9.921], [4.767, 5.788, 9.949], [4.303, 0.555, 2.278], [4.497, 10.403, 5.556], [7.575, 5.46, 9.818], [4.261, 9.052, 10.823], [0.661, 9.808, 9.135], [10.145, 4.676, 0.881], [6.972, 8.419, 10.579], [9.87, 7.371, 0.48], [8.259, 4.233, 3.76], [1.194, 6.399, 1.696], [1.275, 9.998, 6.478], [9.254, 8.055, 8.592], [1.905, 0.617, 10.908], [10.923, 1.014, 5.012], [3.581, 8.49, 8.309], [8.55, 1.551, 2.467], [3.407, 7.239, 4.674], [1.777, 9.094, 1.307], [7.291, 3.999, 1.172], [10.391, 10.03, 3.266], [9.509, 0.61, 7.954], [9.209, 1.73, 10.834], [5.07, 2.357, 6.753], [6.392, 10.52, 8.125], [1.397, 6.873, 7.103], [7.135, 2.656, 8.836], [7.274, 10.175, 2.254], [2.715, 4.493, 4.971], [1.299, 2.069, 2.676], [2.306, 4.253, 8.356], [6.668, 7.76, 7.656], [6.887, 6.586, 2.143], [3.713, 0.6, 8.632], [9.661, 9.11, 6.066], [3.321, 4.079, 2.338], [6.094, 2.322, 3.787], [0.751, 2.065, 8.819], [7.467, 7.802, 5.168], [9.449, 3.677, 8.463], [9.681, 6.086, 6.143], [1.854, 3.934, 0.008], [0.304, 3.418, 6.448], [7.412, 10.711, 5.065], [9.189, 7.357, 3.181], [4.167, 6.582, 1.517], [2.484, 1.783, 6.255], [6.499, 0.586, 0.146], [0.443, 7.869, 4.441], [10.784, 5.606, 9.114], [1.961, 7.007, 10.238], [8.397, 2.476, 5.923]]}}, "structure_relaxed_by_dft": {"cubic_cell_side_angstrom": 10.895, "positions_angstrom": {"Ga": [[3.936, 0.697, 6.75], [0.407, 3.983, 8.236], [8.559, 2.154, 7.722], [3.658, 9.002, 4.44], [9.454, 7.552, 5.006], [2.685, 7.5, 0.948], [8.175, 0.456, 0.963], [8.804, 8.49, 10.326], [0.638, 9.832, 4.727], [7.34, 2.967, 2.634], [0.306, 6.111, 10.788]], "In": [[5.391, 10.004, 1.22], [5.917, 4.452, 8.675], [5.482, 8.777, 8.966], [8.785, 6.002, 8.107], [10.875, 8.268, 2.175], [3.816, 4.522, 0.415], [2.572, 9.737, 9.734], [6.506, 3.386, 5.502], [5.709, 1.23, 9.278], [5.676, 0.262, 3.931], [10.583, 0.507, 9.987], [2.964, 6.436, 8.431], [6.194, 6.531, 0.278], [7.756, 9.489, 6.846], [1.451, 6.168, 5.109], [8.629, 3.665, 10.452], [0.229, 8.459, 7.56], [8.717, 5.56, 2.15], [1.368, 2.689, 4.607], [1.093, 4.071, 1.947], [7.168, 8.308, 3.217], [2.227, 0.275, 2.061], [2.555, 2.303, 9.72], [6.017, 6.516, 6.113], [4.094, 5.56, 3.454], [9.055, 0.534, 4.175], [3.435, 3.711, 6.684], [9.586, 4.156, 5.302], [0.523, 0.901, 7.032]], "O": [[0.273, 4.591, 3.881], [2.27, 10.043, 3.845], [7.195, 4.899, 6.966], [5.135, 8.998, 3.276], [5.659, 5.115, 4.651], [9.353, 10.052, 0.24], [4.52, 5.442, 7.29], [4.566, 3.022, 9.895], [4.741, 5.788, 9.896], [4.294, 0.523, 2.273], [4.498, 10.343, 5.555], [7.544, 5.462, 9.778], [4.206, 8.953, 10.826], [0.645, 9.791, 9.096], [10.116, 4.649, 0.858], [6.925, 8.409, 10.586], [9.82, 7.328, 0.478], [8.23, 4.235, 3.734], [1.209, 6.388, 1.684], [1.331, 9.944, 6.469], [9.199, 8.094, 8.547], [1.881, 0.637, 10.875], [10.893, 0.998, 5.019], [3.563, 8.478, 8.269], [8.539, 1.581, 2.472], [3.414, 7.186, 4.689], [1.763, 9.091, 1.276], [7.227, 4.006, 1.137], [10.356, 10.023, 3.239], [9.439, 0.553, 7.914], [9.159, 1.728, 10.79], [5.065, 2.339, 6.756], [6.375, 10.48, 8.129], [1.416, 6.826, 7.068], [7.108, 2.655, 8.811], [7.255, 10.166, 2.292], [2.707, 4.455, 4.925], [1.277, 2.059, 2.654], [2.303, 4.229, 8.331], [6.663, 7.715, 7.657], [6.877, 6.565, 2.152], [3.685, 0.595, 8.631], [9.685, 9.112, 6.034], [3.31, 4.04, 2.323], [6.054, 2.309, 3.777], [0.718, 2.056, 8.786], [7.472, 7.783, 5.183], [9.41, 3.666, 8.413], [9.679, 6.082, 6.13], [1.833, 3.961, 10.881], [0.319, 3.445, 6.406], [7.39, 10.669, 5.096], [9.173, 7.352, 3.16], [4.172, 6.541, 1.512], [2.478, 1.763, 6.239], [6.464, 0.567, 0.159], [0.469, 7.847, 4.408], [10.728, 5.626, 9.057], [1.945, 7.023, 10.177], [8.372, 2.455, 5.881]]}}, "run_times": ["melt and quench on the learned potential PET-MAD-S 1.6 (100 atoms): 9,880 s on 4 vCPUs (Intel Xeon).", "r²SCAN response to a field in our DFT code, 4 runs (100 atoms): 27 to 31 s each on one H100."]}